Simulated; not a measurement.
{"formula": "Cs2Ce2YS6", "space_group": "C2/m", "property": "magnetic ground state among collinear orders", "method": {"name": "r²SCAN+rVV10", "program": "dft", "known_error": "On compounds of Ce, Yb and the actinides in our tests, it told rightly whether a magnet has a net moment or is an antiferromagnet in 29 of 41, and gave moments to 30 of 43 that have no magnetic order. Its competing phases and elements may have used any of our builds. Put on one zero, their energies agreed within 0.13 meV per atom in nine of ten, but about one magnetic run in fifty ended in another state."}, "notes": ["The moments are spins alone, and a site's is that within a sphere whose radius is about 0.4 of its atom's shortest bond.", "The polarisation is averaged over about 0.1 eV.", "r²SCAN leaves the 4f electron of trivalent Ce at the Fermi level, which can make an insulator a metal. A partly filled 4f shell has several states in r²SCAN, and a calculation can end in one that is up to 0.1 eV per atom above the lowest.", "r²SCAN+rVV10 can give a metal moments that are too large, or that the real one lacks, and can choose the wrong order.", "The moment on Ce is the spin alone, without the orbital moment, which opposes the spin and is usually larger."], "caution": "Some of these results are doubtful; see the notes after them.", "values": {"magnetic_order": "ferromagnetic", "kind_of_order_is_decided_in_this_method": false, "net_moment_μB_per_formula_unit": 1.0, "magnetisation_T": 0.033, "site_moments_μB": {"Ce": 0.56}, "spin_polarisation_at_fermi_level_percent": 100, "whole_band_gap_of_the_insulating_spin_eV": 2.43, "list_of_orders": [{"order": "parallel spins", "energy_meV_per_magnetic_atom": 0}, {"order": "spins opposed in none of the Ce–Ce pairs at 4.08 Å, none at 4.11 Å and all at 8.47 Å", "energy_meV_per_magnetic_atom": 0.0}, {"order": "spins opposed in none of the Ce–Ce pairs at 4.08 Å, half at 4.11 Å and none at 8.47 Å", "energy_meV_per_magnetic_atom": 1.6}, {"order": "spins opposed in none of the Ce–Ce pairs at 4.08 Å, half at 4.11 Å and all at 8.47 Å", "energy_meV_per_magnetic_atom": 1.6}, {"order": "spins opposed in all of the Ce–Ce pairs at 4.08 Å, none at 4.11 Å and all at 8.47 Å", "energy_meV_per_magnetic_atom": 1.8}]}, "structure": {"cell": {"a": 7.103, "b": 12.276, "c": 8.471, "beta": 106.11}, "sites": [["Cs", "4g", 0, 0.1666, 0], ["Ce", "4h", 0, 0.3339, 0.5], ["Y", "2c", 0, 0, 0.5], ["S", "4i", 0.2688, 0, 0.3208], ["S", "8j", 0.224, 0.1659, 0.6791]], "relaxed_in": "r²SCAN+rVV10", "starting_structure": "a calculated one from the Alexandria database"}, "ground_state": {"method": "r²SCAN+rVV10", "program": "dft", "energy_above_hull_meV_per_atom": 16}, "notes_on_the_results": {"notes": ["By their coarse meshes of k-points, the list's energies can be several meV off.", "The magnetic order is undecided, since the lowest states are too close to rank with confidence. One of them has opposed spins and no net moment, and the values are for another.", "This is the lowest state found from 13 collinear starts. The list's distances and energies, per Ce, are from rougher runs with fewer k-points, on the structure relaxed from parallel spins. With the full k-points, and relaxed only where that promised a gain, the best other state lies within 0.1 meV per Ce of it. The list leaves out further states, from +1.8 up.", "The ground state's Fermi level lies less than 0.1 eV above a gap of about 1.3 eV, with 1 electron between them for every 11 atoms, and less than 0.1 eV below a gap of about 0.6 eV, with 1 hole between them for every 11 atoms. It is a half-metal, with its gap in the minority spin."]}}